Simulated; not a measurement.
{"formula": "Ba4In5", "space_group": "P6_3/mmc", "property": "electric field gradients and quadrupole couplings", "method": {"name": "r²SCAN", "program": "dft", "known_error": "These runs use the DFT code's usual PAW data, as the ground state did."}, "notes": ["The gradients are for atoms at rest. Vzz is the tensor's principal value of largest size. A coupling is the size of eQVzz/h, for the isotope's tabulated quadrupole moment Q (Stone, IAEA, INDC(NDS)-0833, 2021). A site's number counts its element's sites in the structure's order.", "Spin–orbit coupling is left out, which can move the gradients at and beside In. In our tests it moved some heavy elements' by next to nothing, and Bi's in Bi₂Se₃ by over half.", "The gradients are those of the magnetic state, whose order, uneven filling of the orbitals or slight distortion can give a site a gradient or an asymmetry that the structure's symmetry forbids. Where it makes a site's atoms differ, the largest is given. An NQR line leaves out the hyperfine field of that order, which would split it."], "caution": "Some of these results are doubtful; see the notes after them.", "values": {"sites": {"Ba1": {"Vzz_1e21_V_per_m2": 3.05, "asymmetry": 0.0, "isotope": "137Ba", "quadrupole_coupling_size_MHz": 17.4, "highest_NQR_line_MHz": 8.69}, "Ba2": {"Vzz_1e21_V_per_m2": -10.8, "asymmetry": 0.0, "isotope": "137Ba", "quadrupole_coupling_size_MHz": 61.9, "highest_NQR_line_MHz": 31.0}, "In1": {"Vzz_1e21_V_per_m2": 0.54, "asymmetry": 0.0, "Vzz_axis": "along c", "isotope": "115In", "quadrupole_coupling_size_MHz": 9.99, "highest_NQR_line_MHz": 1.67}, "In2": {"Vzz_1e21_V_per_m2": 6.46, "asymmetry": 0.88, "Vzz_axis": "at right angles to c", "isotope": "115In", "quadrupole_coupling_size_MHz": 121, "highest_NQR_line_MHz": 18.8}}}, "structure": {"cell": {"a": 6.44, "c": 18.445}, "sites": [["Ba", "4e", 0, 0, 0.143], ["Ba", "4f", "1/3", "2/3", 0.0727], ["In", "4f", "1/3", "2/3", 0.6221], ["In", "6h", 0.4938, 0.9876, 0.25]], "relaxed_in": "r²SCAN", "starting_structure": "a guess, made by putting other elements into another crystal's structure, and relaxing or resizing it with learned potentials"}, "ground_state": {"method": "r²SCAN", "program": "dft", "energy_above_hull_meV_per_atom": 41, "magnetic_order": "ferromagnetic", "kind_of_order_is_decided_in_this_method": false}, "notes_on_the_results": {"notes": ["At In1, a coarser mesh of k-points changes the gradient by 5%.", "At Ba1 and Ba2, a coarser mesh of k-points may change the gradient by up to a quarter, or by 0.04 × 10²¹ V/m² where it is small.", "Where the asymmetry is near 1, Vzz's sign and axis say little.", "The remaining notes are on the crystal's structure and ground state.", "The magnetic order is undecided, since a rougher run with opposed spins, which are slight within the atomic spheres, ended near or below parallel spins and wasn't followed up. DFT often gives a metal weak moments that the real one lacks, so this one's may not be real."]}, "run_times": {"this_property": ["r²SCAN single point with electric field gradients (18 atoms, 400 k-points, spin-polarised): 70 s on 16 vCPUs (Intel Xeon).", "r²SCAN single point with electric field gradients on a coarser k-mesh as a check (18 atoms, 192 k-points, spin-polarised): 2.9 min on 4 vCPUs (Intel Xeon).", "Together these used 30 vCPU-minutes."]}}